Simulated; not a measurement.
{"material": "amorphous Sn₇₈In₁₇Si₅ oxide", "nominal_atomic_percent": {"In": 5.83, "O": 65.69, "Si": 1.72, "Sn": 26.76}, "how_its_cells_were_made": "The learned potential PET-MAD-S 1.6 cooled 6 melts of about 101 atoms (starting temperature 3400 to 3800 K) at 74 to 83 K/ps, with its pressure corrected to DFT's, to 45% of their starting temperature, and then to 300 K in a few ps. VASP, in r²SCAN+rVV10 without spin, then relaxed each glass's atoms and volume at 0 K. Springs kept the hot anions from pairing. So fast a quench leaves more disorder than a real glass has, and the composition may really crystallise or unmix.", "cell": "Number 1 of 6. One cell's values scatter about the glass's.", "atoms_in_the_cell": {"In": 6, "O": 67, "Si": 2, "Sn": 27}, "structure": {"method": "A learned potential's quench, last relaxed in r²SCAN+rVV10 by our DFT code.", "cubic_cell_side_angstrom": 10.988, "positions_angstrom": {"In": [[4.54, 2.1, 9.68], [3.0, 7.2, 1.42], [10.4, 8.97, 7.48], [10.57, 5.61, 6.62], [9.14, 3.29, 0.67], [2.66, 4.03, 1.52]], "O": [[5.86, 3.69, 2.92], [5.09, 10.45, 1.15], [4.94, 5.59, 5.41], [9.02, 4.9, 7.83], [0.04, 4.87, 4.67], [4.34, 4.02, 8.92], [10.95, 9.88, 3.57], [5.66, 10.76, 5.27], [1.27, 0.57, 5.2], [6.58, 8.13, 5.79], [6.08, 6.23, 8.38], [9.55, 9.94, 5.8], [6.03, 2.64, 5.35], [4.41, 7.59, 10.73], [8.59, 1.19, 8.09], [5.77, 9.53, 9.28], [9.96, 5.7, 10.59], [2.72, 3.97, 3.69], [8.13, 3.58, 9.8], [10.44, 4.12, 2.21], [2.23, 2.2, 8.71], [8.07, 9.03, 3.72], [1.02, 7.65, 4.17], [1.62, 4.22, 10.7], [0.67, 4.39, 8.12], [2.56, 10.79, 2.97], [7.5, 9.77, 7.51], [3.3, 0.02, 6.8], [3.54, 6.72, 3.43], [3.55, 3.11, 6.28], [4.23, 5.36, 1.04], [0.44, 7.05, 8.14], [3.43, 2.39, 0.4], [2.09, 5.81, 6.22], [2.6, 9.21, 0.89], [10.26, 9.18, 9.55], [6.37, 5.35, 10.73], [10.33, 8.27, 1.0], [1.32, 2.29, 1.78], [10.34, 2.72, 6.65], [2.29, 9.05, 9.02], [9.37, 6.79, 3.18], [3.64, 9.17, 4.61], [6.26, 0.72, 2.98], [3.87, 1.63, 4.18], [8.27, 5.09, 1.38], [6.54, 6.62, 3.16], [3.64, 0.22, 9.63], [1.35, 5.85, 2.14], [6.38, 1.49, 10.42], [10.5, 2.5, 10.24], [9.73, 7.43, 6.06], [8.02, 10.54, 10.74], [8.12, 1.92, 1.85], [7.39, 8.21, 1.21], [8.04, 7.57, 9.31], [8.36, 0.93, 4.94], [0.15, 0.09, 7.6], [4.29, 7.87, 6.97], [1.36, 8.95, 6.46], [8.64, 3.73, 4.18], [1.09, 0.13, 10.31], [5.64, 1.4, 7.94], [1.45, 7.13, 10.88], [2.84, 6.01, 8.78], [10.87, 2.27, 4.05], [5.59, 8.82, 3.19]], "Si": [[10.2, 3.74, 3.79], [7.03, 8.14, 2.77]], "Sn": [[1.84, 1.63, 3.58], [6.21, 8.16, 7.82], [4.64, 5.79, 9.83], [8.75, 8.68, 10.8], [7.53, 10.07, 5.46], [2.64, 4.06, 7.75], [1.84, 5.84, 4.17], [6.33, 5.24, 1.75], [4.86, 7.5, 4.84], [2.04, 0.1, 8.29], [4.15, 9.58, 10.55], [10.33, 0.92, 5.83], [4.57, 10.61, 3.36], [10.01, 8.29, 4.25], [2.38, 7.58, 7.48], [7.92, 5.55, 9.39], [0.79, 5.72, 9.68], [1.47, 2.08, 10.71], [9.52, 2.89, 8.44], [0.93, 9.1, 10.72], [4.59, 3.86, 4.61], [6.83, 0.53, 1.08], [7.34, 2.29, 3.81], [4.66, 1.28, 6.22], [10.27, 6.13, 1.6], [7.05, 0.27, 8.87], [1.71, 9.62, 4.54]]}}, "density": {"method": "The volume that VASP's r²SCAN+rVV10 gave after the learned potential's quench.", "known_error": "It was 4% from the measured density (root mean square) in 45 oxide glasses and dense films.", "g_per_cm3": 6.29}, "thermal_conductivity": {"method": "Calculated by the harmonic theory of Allen and Feldman, in r²SCAN+rVV10 without spin, by our plane-wave PAW DFT code. That relaxed the cell's atoms again at its volume, to 0.003 eV/Å, and found its force constants by perturbation theory, at 500 eV and Γ. They were interpolated to 4×4×4 wavevectors, with the long-ranged forces of the Born charges. A mode's diffusivity sums its couplings to the others by the heat flux, and we gave that sum's delta function a Gaussian's standard deviation of 1.1 meV, which is four spacings of the lower half of the modes. The modes have Bose–Einstein statistics, and the structure is frozen at every temperature. Anharmonicity, the long free paths of sound waves, any electrons' heat and a film's interfaces are left out.", "known_error": "It usually reads low, and it failed its check on films. For about 55 bulk oxide glasses at room temperature, it gave a median 0.8 of the measured value, and 0.65 to 1.1 for eight in ten. About a quarter of those were measured as diffusivities, which we multiplied by our own heat capacities. For 19 oxide and nitride films the median was 0.8 too, but that range was 0.5 to 1.6, and it predicted the changes between one laboratory's films no better than assuming none. In–Zn and In–Ga–Zn oxides read 0.45 to 0.75, and no oxide of Hf or Zr could be checked. Other temperatures are nearly unchecked, and the cold values can be much lower still, as Si₃N₄'s was at 100 K.", "at_300_k_w_per_m_k": 0.76, "along_x_y_and_z_at_300_k_w_per_m_k": [0.732, 0.806, 0.743], "by_temperature_w_per_m_k": {"100 K": 0.404, "150 K": 0.545, "200 K": 0.644, "250 K": 0.712, "300 K": 0.76, "400 K": 0.819, "500 K": 0.851, "600 K": 0.87}}, "dielectric_response": {"method": "Perturbation theory in r²SCAN+rVV10 by our DFT code, on a shifted 2×2×2 mesh, with the ions' part from the harmonic modes at Γ. One soft mode can dominate that part in a cell.", "known_error": "These weren't themselves checked against measurements. In 356 oxide cells both constants were a median 2% above those of a method in VASP, whose static constant erred by about 25% against measured oxides. That one was 1.6 to 1.8 times too high for five of nine films with much La or Zr, and only 0.4 to 0.6 of the four highest measured constants, those of Nb₂O₅, SrTa₂O₆, LaLuO₃ and a bismuth borate.", "electronic_dielectric_constant": 4.15, "static_dielectric_constant": 13.4, "mean_born_charges_e": {"In": 3.27, "O": -2.05, "Si": 3.56, "Sn": 4.1}}, "run_times": ["r²SCAN+rVV10 relaxation, perturbation theory with a field and Allen–Feldman sums in our DFT code (102 atoms): 713 s on 16 vCPUs (AMD EPYC)."]}